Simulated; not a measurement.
{"formula": "Sc5Rh4Al", "space_group": "P4/mmm", "property": "relaxed structure and formation energy", "method": {"name": "r²SCAN", "program": "dft", "known_error": "On alloys and other crystals with few anions or none in our tests, it missed measured formation enthalpies by 0.05 eV per atom and volumes by 1.5% on average. Its competing phases and elements may have used any of our builds. Put on one zero, their energies agreed within 0.13 meV per atom in nine of ten, but about one magnetic run in fifty ended in another state."}, "notes": ["A learned potential took the relaxation's first steps, and DFT finished it. No distortion of lower symmetry was looked for, except any that an order of spins or orbitals brings, so the crystal may be unstable against one.", "The hull is built from a list of measured and predicted phases of these elements, in the same method. Most of those were relaxed by a learned potential and then loosely by DFT, which in a few left the potential's cell as it was.", "In our tests the cohesive energies of 22 transition metals missed by 0.4 eV per atom on average, and a compound carries its elements' errors in proportion.", "The states at the Fermi level are averaged over about 0.1 eV.", "A label such as Sc1 counts that element's sites, in the structure's order.", "The formation energy is relative to hcp Sc (ferromagnetic in r²SCAN, unlike the real metal; the moments lower that metal by about 40 meV per Sc atom), fcc Rh and fcc Al.", "Our list of phases has no other structure of this formula, so none was compared."], "values": {"formation_energy_eV_per_atom": -0.95, "energy_above_hull_meV_per_atom": 12, "cohesive_energy_eV_per_atom": 5.5, "band_gap_eV": 0.0, "states_at_fermi_level_per_eV_per_atom": 0.34, "unenhanced_sommerfeld_coefficient_mJ_per_K2_per_mol_of_atoms": 0.8, "density_g_per_cm3": 6.44, "volume_Å3_per_atom": 17.1, "magnetic_order": "none", "dimensions_of_bonding": 3, "is_polar": false, "nearest_neighbours_Å": {"Sc–Rh": 2.76, "Sc–Al": 2.92}, "neighbours": {"Sc1": "8 Rh at 2.79 Å and 6 Sc (2 at 3.19 and 4 at 3.23 Å)", "Sc2": "8 Rh (4 at 2.79 and 4 at 2.81 Å) and 6 Sc (1 at 3.17, 1 at 3.19 and 4 at 3.23 Å)", "Sc3": "4 Rh at 2.76 Å, 4 Al at 2.92 Å and 6 Sc (1 at 3.17, 4 at 3.23 and 1 at 3.63 Å)", "Rh1": "8 Sc at 2.79 Å and 6 Rh (1 at 3.20, 1 at 3.22 and 4 at 3.23 Å)", "Rh2": "8 Sc (4 at 2.76 and 4 at 2.81 Å), 5 Rh (1 at 3.22 and 4 at 3.23 Å) and 1 Al at 3.35 Å", "Al": "8 Sc at 2.92 Å, 4 Al at 3.23 Å and 2 Rh at 3.35 Å"}, "lowest_mixture_of_other_formulas": [{"formula": "ScRh", "space_group": "Pm-3m", "share_of_atoms": 0.64, "formation_energy_eV_per_atom": -1.075, "structure_is_from": "the Materials Project"}, {"formula": "Sc4RhAl", "space_group": "F-43m", "share_of_atoms": 0.18, "formation_energy_eV_per_atom": -0.567, "structure_is_from": "Alexandria"}, {"formula": "Sc6Rh5Al7", "space_group": "P6_3/mcm", "share_of_atoms": 0.18, "formation_energy_eV_per_atom": -0.96, "structure_is_by_analogy": true}], "energy_above_that_mixture_meV_per_atom": 12}, "structure": {"cell": {"a": 3.234, "c": 16.351}, "sites": [["Sc", "1a", 0, 0, 0], ["Sc", "2g", 0, 0, 0.1952], ["Sc", "2g", 0, 0, 0.3891], ["Rh", "2h", 0.5, 0.5, 0.0978], ["Rh", "2h", 0.5, 0.5, 0.2949], ["Al", "1d", 0.5, 0.5, 0.5]], "relaxed_in": "r²SCAN", "before_relaxation": {"source": "a calculated one from the Open Quantum Materials Database", "space_group": "P4/mmm", "cell": {"a": 3.255, "c": 16.404}, "sites": [["Sc", "1a", 0, 0, 0], ["Sc", "2g", 0, 0, 0.1958], ["Sc", "2g", 0, 0, 0.3898], ["Rh", "2h", 0.5, 0.5, 0.0981], ["Rh", "2h", 0.5, 0.5, 0.2957], ["Al", "1d", 0.5, 0.5, 0.5]]}}, "notes_on_the_results": {"notes": ["The relaxed crystal is itself among the listed phases, one from OQMD.", "No lower state came from starting with parallel spins."]}, "run_times": {"relaxation_and_ground_state": ["The learned potential PET-MAD, first guess at the structure, which DFT may not use (10 atoms): 8 s on 4 vCPUs (Intel Xeon).", "r²SCAN single point, 5 runs (10 atoms): from 10 s (256 k-points, light settings) to 21 s (256 k-points, spin-polarised, light settings) on 4 vCPUs (AMD EPYC), summing to 79 s.", "r²SCAN relaxation (10 atoms, 256 k-points, 4 steps): 11 s on 16 vCPUs (AMD EPYC).", "r²SCAN single point with band energies (10 atoms, 288 k-points, bands at 141 k-points): 14 s on 16 vCPUs (AMD EPYC).", "Together these used 12 vCPU-minutes."]}}